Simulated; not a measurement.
{"formula": "CaNF", "space_group": "C2/m", "property": "electric field gradients and quadrupole couplings", "method": {"name": "r²SCAN", "program": "dft", "known_error": "In our tests on 74 crystals, none a known magnet or with a U, 83 quadrupole couplings lay typically 10% from the measured ones, but small ones can be far off, and in four salts with nearly degenerate d orbitals Fe's Mössbauer splittings were mostly 1.6 to 3 times too large."}, "notes": ["The gradients are for atoms at rest. Vzz is the tensor's principal value of largest size. A coupling is the size of eQVzz/h, for the isotope's tabulated quadrupole moment Q (Stone, IAEA, INDC(NDS)-0833, 2021).", "The gradients are those of the magnetic state, whose order, uneven filling of the orbitals or slight distortion can give a site a gradient or an asymmetry that the structure's symmetry forbids. Where it makes a site's atoms differ, the largest is given. An NQR line leaves out the hyperfine field of that order, which would split it.", "The remaining notes are on the crystal's structure and ground state.", "Where the moments lie on non-metals, the gap in r²SCAN can be far narrower than a hybrid functional's.", "r²SCAN can choose the wrong magnetic order, or give one to a crystal that really has none."], "caution": "Some of these results are doubtful; see the notes after them.", "values": {"sites": {"Ca": {"Vzz_1e21_V_per_m2": 1.4, "asymmetry": 0.96, "isotope": "43Ca", "quadrupole_coupling_size_MHz": 1.38, "highest_NQR_line_MHz": 0.267}, "N": {"Vzz_1e21_V_per_m2": -1.64, "asymmetry": 0.54, "Vzz_axis": "at 90° to its shortest bond (to N)", "isotope": "14N", "quadrupole_coupling_size_MHz": 0.808, "highest_NQR_line_MHz": 0.714}, "F": {"Vzz_1e21_V_per_m2": -1.33, "asymmetry": 0.18}}}, "structure": {"cell": {"a": 6.088, "b": 4.314, "c": 6.21, "beta": 91.29}, "sites": [["Ca", "4i", 0.1805, 0, 0.7526], ["N", "4g", 0, 0.3532, 0], ["F", "4i", 0.1918, 0, 0.3774]], "relaxed_in": "r²SCAN", "starting_structure": "a calculated one from the Alexandria database"}, "ground_state": {"method": "r²SCAN", "program": "dft", "energy_above_hull_meV_per_atom": 68, "magnetic_order": "antiferromagnetic"}, "notes_on_the_results": {"notes": ["By Löwdin's projections, N's p orbital along the axis of Vzz holds 1.35 electrons, and the two across it 1.26 each on average. These counts move charge from anions to cations, so they compare only between sites with like neighbours, and to about 0.03 electron. In our tests an imbalance of under 0.2 electron followed the gradient poorly.", "Where the asymmetry is near 1, Vzz's sign and axis say little."]}, "run_times": {"this_property": ["r²SCAN single point with electric field gradients (12 atoms, 243 k-points, spin-polarised): 12 s on 16 vCPUs (AMD EPYC).", "r²SCAN single point (12 atoms, 243 k-points, spin-polarised): 21 s on 16 vCPUs (AMD EPYC).", "Together these used 8.8 vCPU-minutes."]}}